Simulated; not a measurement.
{"formula": "Ti5Ni4Ru", "space_group": "P4/mmm", "property": "electric field gradients and quadrupole couplings", "method": {"name": "r²SCAN", "program": "our DFT code", "known_error": "In our tests on 74 crystals, 83 quadrupole couplings of various elements lay typically 10% from the measured ones, and within 25% four times in five, though small ones can be far off."}, "notes": ["The gradients are for atoms at rest. Vzz is the tensor's principal value of largest size. A coupling is the size of eQVzz/h, for the isotope's tabulated quadrupole moment Q (Stone, IAEA, INDC(NDS)-0833, 2021). A site's number counts its element's sites in the structure's order."], "caution": "Some of these results are doubtful; see the notes after them.", "values": {"sites": {"Ti1": {"Vzz_1e21_V_per_m2": -0.36, "asymmetry": 0.0, "Vzz_axis": "along c (towards a neighbouring Ti)", "isotope": "49Ti", "quadrupole_coupling_size_MHz": 2.18, "highest_NQR_line_MHz": 0.467}, "Ti2": {"Vzz_1e21_V_per_m2": 0.23, "asymmetry": 0.0, "Vzz_axis": "along c", "isotope": "49Ti", "quadrupole_coupling_size_MHz": 1.39, "highest_NQR_line_MHz": 0.297}, "Ti3": {"Vzz_1e21_V_per_m2": 0.54, "asymmetry": 0.0, "Vzz_axis": "along c", "isotope": "49Ti", "quadrupole_coupling_size_MHz": 3.24, "highest_NQR_line_MHz": 0.695}, "Ni1": {"Vzz_1e21_V_per_m2": -0.43, "asymmetry": 0.0, "isotope": "61Ni", "quadrupole_coupling_size_MHz": 1.67, "highest_NQR_line_MHz": 0.836}, "Ni2": {"Vzz_1e21_V_per_m2": 0.29, "asymmetry": 0.0, "isotope": "61Ni", "quadrupole_coupling_size_MHz": 1.14, "highest_NQR_line_MHz": 0.568}, "Ru": {"Vzz_1e21_V_per_m2": 2.78, "asymmetry": 0.0, "isotope": "101Ru", "quadrupole_coupling_size_MHz": 30.9, "highest_NQR_line_MHz": 9.27}}}, "structure": {"cell": {"a": 3.029, "c": 14.794}, "sites": [["Ti", "1a", 0, 0, 0], ["Ti", "2g", 0, 0, 0.1979], ["Ti", "2g", 0, 0, 0.3967], ["Ni", "2h", 0.5, 0.5, 0.1019], ["Ni", "2h", 0.5, 0.5, 0.2983], ["Ru", "1d", 0.5, 0.5, 0.5]], "relaxed_in": "r²SCAN", "starting_structure": "a calculated one from the Alexandria database"}, "ground_state": {"method": "r²SCAN", "program": "our DFT code", "energy_above_hull_meV_per_atom": 64, "magnetic_order": "none"}, "notes_on_the_results": {"notes": ["The gradient at Ni1 and Ni2 is less sure than the known error says. In our repeats of gradients over 0.3 × 10²¹ V/m² that passed our other checks, our DFT code's and VASP's sizes differed by over a quarter at 17 of 48 sites of Ni and 12 of 44 of Ir, against 4% of all others.", "At Ni1, Ni2 and Ru, a coarser mesh of k-points may change the gradient by up to a quarter, or by 0.04 × 10²¹ V/m² where it is small."]}, "run_times": {"this_property": ["Our DFT code, r²SCAN single point with electric field gradients (10 atoms, 2,888 k-points): 30 s on 16 vCPUs (AMD EPYC).", "Our DFT code, r²SCAN single point with electric field gradients (10 atoms, 1,350 k-points): 56 s on 4 vCPUs (AMD EPYC).", "Together these used 12 vCPU-minutes."]}}